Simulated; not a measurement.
{"formula": "Ga3Sn(BO3)4", "space_group": "R32", "property": "band gap", "method": {"name": "HSE06, without phonons or spin–orbit coupling, but for the values that name the coupling", "program": "dft", "known_error": "We have no test on such magnets, and in our tests on 44 magnetic insulators of 3d metals HSE06 missed the measured gap by 0.7 eV on average."}, "notes": ["Whether the gap is direct is judged in the zone of the magnetic cell, which is twice as large as the crystal's primitive cell and folds its bands.", "That is with the moments along c, and is only an estimate, since a magnet's band edges may be other states in the two methods.", "The remaining notes are on the crystal's structure and ground state.", "A non-collinear magnetic order, of which none was calculated, may be lower.", "r²SCAN can choose the wrong magnetic order, or give one to a crystal that really has none."], "caution": "The crystal's structure or ground state is in some doubt; see the notes after the results.", "structure": {"cell": {"a": 9.467, "c": 7.398}, "sites": [["Ga", "9d", 0.552, 0, 0], ["Sn", "3a", 0, 0, 0], ["B", "3b", 0, 0, 0.5], ["B", "9e", 0.4482, 0, 0.5], ["O", "9e", 0.5925, 0, 0.5], ["O", "9e", 0.8545, 0, 0.5], ["O", "18f", 0.0275, 0.2137, 0.1817]], "relaxed_in": "r²SCAN", "starting_structure": "a calculated one from the Alexandria database"}, "values": {"band_gap_eV": 0.87, "gap_type": "indirect", "least_direct_gap_eV": 1.34, "band_gap_with_spin_orbit_eV": 0.87, "sizes_of_the_largest_moments_within_atomic_spheres_μB": {"Sn": 0.23}}, "ground_state": {"method": "r²SCAN", "program": "dft", "energy_above_hull_meV_per_atom": 75, "band_gap_eV": 0.25, "band_gap_with_spin_orbit_eV": 0.25, "magnetic_order": "antiferromagnetic"}, "notes_on_the_results": {"notes": ["Spin–orbit coupling doesn't change the gap in r²SCAN on this structure, and so is taken not to change HSE06's.", "The remaining notes are on the crystal's structure and ground state.", "By the formula's charges, its Sn has a partly filled s shell, so in the real crystal those ions may split into two valences, and have no moments. In our tests the lowest forms of BaBiO₃, SrBiO₃ and BiO₂ had two Bi sites and no moments."]}, "run_times": {"this_property": ["HSE06 single point with band energies, 2 runs (40 atoms, 3×3×3 k-mesh, spin-polarised): 2.2 min (bands at 3 k-points) and 2.8 min (bands at 5 k-points) on 16 vCPUs (AMD EPYC)."]}}